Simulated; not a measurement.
{"material": "amorphous Hf₅₈La₃₄Sr₈ oxide", "family": "amorphous high-κ oxides", "design": {"base": "Hf", "second": "Sr", "second_percent": 8, "third": "La", "third_percent": 34, "fourth": null, "fourth_percent": 0, "nitrogen": 0}, "nominal_atomic_percent": {"Hf": 21.09, "La": 12.36, "O": 63.64, "Sr": 2.91}, "method": "The learned potential PET-MAD-S 1.6 cooled 6 melts of about 99 atoms (starting temperature 4500 K) at 98 to 99 K/ps, with its pressure corrected to DFT's, to 45% of their starting temperature, and then to 300 K in a few ps. r²SCAN+rVV10 then relaxed each glass's atoms and volume at 0 K. Springs kept the hot anions from pairing. So fast a quench leaves more disorder than a real glass has, and the composition may really crystallise or unmix. VASP then calculated the cells in r²SCAN+rVV10 at one k-point, without spin. A cell counts as relaxed if no force is over 0.15 eV/Å. A learned potential proposes how the ions follow a strain or a field, and directions in which it slides are pinned. That can leave one cell's modulus a fifth too high. The moduli are Voigt's averages, an upper bound. Neighbours are counted within 1.32 times the cation's usual distance to its three nearest anions, and their means are over the cations. The mean bond length averages each kind of bond's median. The formation energy is from the elements' crystals and molecules, whose runs had their own cutoff and k-meshes, with no correction. The electrons' responses are plain r²SCAN's. The spectrum is of independent electrons on a finer mesh, with the empty bands raised by HSE06's shift. Tauc's line is fitted where α is 30,000 to 200,000 per cm, and no gap is given where it ends well below the cells' lowest transitions. The index is at 633 nm, from ε∞ in a finite field, with that spectrum's dispersion.", "check_against_measurements": {"summary": "Against measurements on dense films and bulk glasses of oxides and oxynitrides, this method's mean error, and its root-mean-square error in a change, were: density 1% low and 5% (45 cases); Young's modulus 18% low and 21% (29 cases); index 1% high and 3% (34 cases); dielectric constant κ 3% low and 37% (76 cases); Tauc gap 13% low and 23% (31 cases, and 1 with no value). Over amorphous materials of all sorts, they were 1% high and 2% for 50 bond lengths, and 1% high and 13% for 53 coordination numbers. No formation energy or thermal conductivity was compared.", "properties": {"density": {"bar": "met", "least_change_taken_as_resolved": "12%"}, "Young's modulus": {"bar": "missed, with an error in a change of 21% (23% among films), against a bar of 11% and 64% for predicting no change", "least_change_taken_as_resolved": "26%"}, "refractive index": {"bar": "missed, with an error in a change of 4.1% among films, against a bar of 3.5% and 19% for predicting no change", "least_change_taken_as_resolved": "7%"}, "dielectric constant κ": {"bar": "missed, with an error in a change of 37% (45% among films), against a bar of 15% and 90% for predicting no change", "least_change_taken_as_resolved": "57%"}, "Tauc gap": {"bar": "missed, with an error in a change of 23%, against a bar of 9% and 39% for predicting no change", "least_change_taken_as_resolved": "26%"}, "mean bond length": {"bar": "missed, with an error in a change of 2.7% among films, against a bar of 2% and 22% for predicting no change", "least_change_taken_as_resolved": "4%"}, "mean coordination number": {"bar": "missed, with an error in a change of 13% (15% among films), against a bar of 10% and 69% for predicting no change", "least_change_taken_as_resolved": "17%"}}}, "known_limit": "In the comparison with measurements, five of nine films with much La or Zr had a calculated κ of 1.6 to 1.8 times the measured one, though two of LaLuO₃ had a third too little. So a rise in κ that comes from adding either may not be real.", "density_g_per_cm3": {"mean": 7.794, "standard_error": 0.085, "cells": 6}, "youngs_modulus_gpa": {"mean": 105.397, "standard_error": 3.306, "cells": 6}, "refractive_index": {"mean": 2.043, "standard_error": 0.008, "cells": 4}, "static_dielectric_constant": {"mean": 20.956, "standard_error": 0.995, "cells": 4}, "tauc_gap_ev": {"mean": 5.449, "standard_error": 0.027, "cells": 4}, "mean_coordination": {"mean": 6.505, "standard_error": 0.047, "cells": 6}, "mean_bond_length_angstrom": {"mean": 2.284, "standard_error": 0.005, "cells": 6}, "formation_energy_ev_per_atom": {"mean": -3.728, "standard_error": 0.005, "cells": 6}, "reuss_lower_bound_on_youngs_modulus_gpa": 91.169, "neighbours": {"Hf": {"O": {"number": 5.984, "median_distance_angstrom": 2.082}}, "La": {"O": {"number": 7.243, "median_distance_angstrom": 2.498}}, "O": {"Hf": {"number": 1.979, "median_distance_angstrom": 2.082}, "La": {"number": 1.418, "median_distance_angstrom": 2.498}, "Sr": {"number": 0.32, "median_distance_angstrom": 2.585}}, "Sr": {"O": {"number": 7.118, "median_distance_angstrom": 2.585}}}, "spectrum": {"note": "Near and below the gap it includes the defect states that so fast a quench leaves.", "photon_energy_ev": [4.4, 4.9, 5.4, 5.9, 6.4, 6.9, 7.4, 7.9, 8.4], "epsilon_2": [0.0, 0.0, 0.023, 0.312, 1.149, 2.815, 4.189, 4.784, 5.056]}, "notes_on_the_results": {"remarks": ["HSE06's highest filled and lowest empty levels at Γ, which may be a defect's, lie 5.09, 5.16, 5.27, 5.16 eV apart in the cells. It puts the six levels on each side of the gap 1.12 eV further apart, on average, than r²SCAN does.", "Tauc's line is fitted to the cells' mean r²SCAN spectrum of independent electrons, raised by that much, where α is 30,000 to 200,000 cm⁻¹. α first reaches 10,000 cm⁻¹ at 5.65 eV and 100,000 cm⁻¹ at 6.30 eV.", "The cells' own indices are 2.045, 2.023, 2.062, 2.042, and those cells' mean density is 7.849 g/cm³."]}, "run_times": ["melt and quench on the learned potential PET-MAD-S 1.6 (with VASP's single points, to correct its pressure), 6 runs (96 to 102 atoms): 5,899 to 9,606 s each on 4 vCPUs (AMD EPYC).", "r²SCAN+rVV10 relaxation in VASP, 6 runs (96 to 102 atoms): 541 to 3,178 s each on 16 vCPUs (AMD EPYC, Intel Xeon).", "r²SCAN response to a field in VASP, 4 runs (96 to 99 atoms): 2,019 to 4,123 s each on 16 vCPUs (AMD EPYC, Intel Xeon).", "r²SCAN+rVV10 force constants in VASP, 4 runs (96 to 99 atoms): 944 to 1,715 s each on 16 vCPUs (AMD EPYC).", "r²SCAN+rVV10 elastic constants in VASP, 6 runs (96 to 102 atoms): 1,347 to 3,643 s each on 16 vCPUs (AMD EPYC, Intel Xeon).", "HSE06 levels in VASP, 4 runs (96 to 99 atoms): 320 to 546 s each on 16 vCPUs (AMD EPYC, Intel Xeon).", "r²SCAN optical spectrum in VASP, 4 runs (96 to 99 atoms): 879 to 1,398 s each on 16 vCPUs (AMD EPYC)."]}